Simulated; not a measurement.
{"series": "NbCl5* + Si* → NbCl4* + SiCl* on NbSi₂(10-12)", "what_changes": "the layer that covers the face", "about": "These values are gathered from the members' own records, and the series may have further members that aren't given here. A pair of members is compared in the methods that have both. The methods disagree on it if two put it in opposite orders, each by more than any stated margin, and it's otherwise too close to tell if one is within that margin. Signs are counted likewise. A percentage is null where the mean size is within the margin. Agreement between methods doesn't show that they're right.", "quantities": [{"quantity": "the top above the reactants, in eV", "methods_and_checks": ["Plane-wave PAW DFT. rev-vdW-DF2 made the structures and vibrations, from starts that learned potentials proposed, and r²SCAN+rVV10, optB88-vdW and RPBE are single points on those structures. optB88-vdW is close kin to rev-vdW-DF2, so their agreement shows little. RPBE has no dispersion, so it binds large fragments too weakly, to the slab and to each other. A star marks what is adsorbed. Energies are electronic, with no zero-point energy unless they say so. PET-MAD ran with D3 dispersion. A covered cell keeps its whole layer, and no barrier to getting through that is counted. Against 15 barriers of small molecules on Ru, Rh, Ir and NiAl, derived from measurements (three are those of functionals that match molecular beams, one of them RPBE), the mean absolute error was 0.41 eV (46% of the mean size) in rev-vdW-DF2, 0.50 (55%) in r²SCAN+rVV10, 0.35 (39%) in optB88-vdW and 0.16 (18%) in RPBE. On average rev-vdW-DF2 put the 7 from the gas 0.56 eV (77%) too low, the 5 splittings on the surface 0.29 eV (31%) too low and the 3 recombinations 0.28 eV (22%) too high. In rev-vdW-DF2, 29 differences between them of over 0.2 eV (0.87 on average) were 58% off, and 86% had the right sign. So rev-vdW-DF2 missed our pass mark (0.2 eV and 25%, with differences under 50% off and 85% right in sign). RPBE met it. Trends between faces are barely tested. No measured case had a halogen, a precursor or a large ligand, or was on Mo or a silicide. That check is of clean faces. Among spectators only two values were checked, water's binding among O on Ru and CO's barrier to burning among O on Rh (with 0.44 of a layer, against the measured 0.5), and the mean absolute error was 0.18 eV (20% of the mean size) in rev-vdW-DF2, 0.33 (37%) in r²SCAN+rVV10, 0.18 (21%) in optB88-vdW and 0.27 (30%) in RPBE. These are too few for a pass."], "members": [{"member": "none", "rev-vdW-DF2": 1.08, "r²SCAN+rVV10": 1.04, "optB88-vdW": 1.14, "RPBE": 1.4}, {"member": "Si*, 21 in the cell, or 13.7 a nm²", "note": "Its own record lists doubts. ", "rev-vdW-DF2": 0.69, "r²SCAN+rVV10": 0.96, "optB88-vdW": 0.76, "RPBE": 0.8}], "agreement": {"margin": 0.05, "all methods but RPBE": {"on_each_member's_sign": {"agree": 2, "disagree": 0}, "on_each_pair's_order": {"agree": 1, "disagree": 0}}, "all methods": {"on_each_member's_sign": {"agree": 2, "disagree": 0}, "on_each_pair's_order": {"agree": 1, "disagree": 0}}, "r²SCAN+rVV10 against rev-vdW-DF2": {"on_each_member's_sign": {"agree": 2, "disagree": 0}, "on_each_pair's_order": {"agree": 1, "disagree": 0}, "mean_difference": 0.115, "mean_absolute_difference_as_percent_of_the_mean_size": 17.5, "mean_absolute_difference_in_changes_between_members_as_percent_of_their_mean_size": 79.5}, "optB88-vdW against rev-vdW-DF2": {"on_each_member's_sign": {"agree": 2, "disagree": 0}, "on_each_pair's_order": {"agree": 1, "disagree": 0}, "mean_difference": 0.065, "mean_absolute_difference_as_percent_of_the_mean_size": 7.3, "mean_absolute_difference_in_changes_between_members_as_percent_of_their_mean_size": 2.6}, "RPBE against rev-vdW-DF2": {"on_each_member's_sign": {"agree": 2, "disagree": 0}, "on_each_pair's_order": {"agree": 1, "disagree": 0}, "mean_difference": 0.215, "mean_absolute_difference_as_percent_of_the_mean_size": 24.3, "mean_absolute_difference_in_changes_between_members_as_percent_of_their_mean_size": 53.8}}}]}